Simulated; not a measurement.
{"fragment": "CH3CH(CH2)O", "formula": "C3H6O", "face": "C54-TiSi₂(131)", "about": "Part of a network of reactions for the thermal atomic layer deposition of TiSi2 on itself. The slab was cut from the crystal at rev-vdW-DF2's lattice (a = 4.805, b = 8.267, c = 8.541 Å), and is 7.5 Å thick, with its lowest 50% of atoms held and Si and Ti outermost. In rev-vdW-DF2 its surface energy is 10% above that of the lowest face that was tried, (111), at chemical potentials midway between those of the film's equilibria with its two neighbouring solids. In rev-vdW-DF2's tests of this slab with Cl, CO and an adatom, a finer k-mesh than the energies' moved an energy of adsorption by up to 0.01 eV (0.8%), a wider cell (where the site was the same) by 0.008 eV (0.5%), and more held layers by 0.01 eV (0.7%), where the percentages are of those energies' mean size. By rev-vdW-DF2's static energies this ending would take up more Si even at the film's Si-poor limit, so a lone fragment here binds to a face that would probably be partly covered. The film is taken to be this form of the crystal, though it may grow in another, or be amorphous.", "method": "Plane-wave PAW DFT. rev-vdW-DF2 made the structures and vibrations, from starts that learned potentials proposed, and r²SCAN+rVV10, optB88-vdW and RPBE are single points on those structures. optB88-vdW is close kin to rev-vdW-DF2, so their agreement shows little, and RPBE has no dispersion, so it binds large fragments too weakly. A star marks what is adsorbed. Each fragment is alone in its cell on a clean face, where a film that grows is crowded and rough. Energies are electronic, with no zero-point energy unless they say so. The slab is Ti24Si48, with its lowest 36 atoms held, in a cell of 1.11 nm² by 25 Å, with a dipole correction. Its k-mesh is 2×2 shifted for structures and 3×3 shifted for energies, which are extrapolated from a Gaussian smearing of 0.2 eV. Each energy had a search for lower electronic states. rev-vdW-DF2's also tested for a magnet, and the other methods have spin only where it found one. Free molecules and solids were relaxed in rev-vdW-DF2 too, in cells and meshes of their own, and each method has one cutoff for them and the slab. Atoms count as bonded within 1.22 times the sum of their covalent radii plus 0.1 Å, and hollows of different stacking aren't told apart. Wavenumbers are with the slab held still, so by the reduced mass the stretch of a bond to one of its atoms is too low, by up to about half where that atom is much the lighter.", "search": "The learned potential PET-MAD relaxed 112 starts, which were made by docking it at random sites. It then tried 64 changes to the lowest. Another learned potential relaxed 144 more starts. DFT relaxed 5 of the proposed structures.", "known_errors": ["Against 9 binding energies of H, O and small molecules on Ru, Rh and Ir, derived from measurements, the mean absolute error was 0.33 eV (29% of the mean size) in rev-vdW-DF2, 0.49 (43%) in r²SCAN+rVV10, 0.33 (29%) in optB88-vdW and 0.29 (25%) in RPBE. In rev-vdW-DF2, all of them were too strong. RPBE's error is mostly that of NH₃ and two alkanes, which it binds too weakly or not at all. In rev-vdW-DF2, 7 differences between them of over 0.2 eV (0.61 on average) were 25% off, and 100% had the right sign. So rev-vdW-DF2 missed our pass mark (0.2 eV and 25%, with differences under 50% off and 85% right in sign). Trends between faces are barely tested. No measured case had a halogen, a precursor or a large ligand, or was on Mo or a compound.", "A random 75 early fragments were searched again, about three times as hard and from another seed. In rev-vdW-DF2 that found a state over 0.1 eV lower (3% of a mean formation energy) in 6 of them, by at most 0.8 eV. The larger ones among them had had about 50 to 65 starts on PET-MAD, where later ones have 112."], "first_starts_that_became_something_else_on_PET-MAD": {"CH3CHCH2* + O*": 3, "CH3C(CH2)O* + H*": 2, "cyclo[CH(CH3)CH2O]*": 1}, "formation_energy_eV": {"reaction": "3 CH4(g) + H2O(g) → CH3CH(CH2)O* + 4 H2(g)", "rev-vdW-DF2": 0.56, "r²SCAN+rVV10": 0.78, "optB88-vdW": 0.49, "RPBE": 1.94, "range": "1.45 eV, 154% of their mean size (0.29 eV without RPBE)", "signs": "agree"}, "in_rev-vdW-DF2": {"bonded": "C to 1 Si and 1 Ti; H to 1 Ti; O to 1 Ti", "bonds_to_the_slab_Å": {"C1–Si(s)": [1.96], "C1–Ti(s)": [2.62], "H3–Ti(s)": [2.11], "O10–Ti(s)": [1.82]}, "own_bonds_Å": {"C1–C4": 1.54, "C4–C6": 1.52, "C4–O10": 1.41}, "bader_charge_e": -1.19, "bader_charges_e": {"C1": -0.66, "C4": 0.54, "C6": 0.03, "O10": -1.09}, "work_function_eV": {"clean": 4.38, "with_it": 4.14}, "d_band_centre_of_the_bonded_atoms_when_clean_eV": 1.09, "largest_move_of_a_slab_atom_Å": 0.14, "wavenumbers_cm-1": "57 127 165 205 237 260 343 477 549 577 728 839 925 986 1048 1090 1127 1210 1277 1302 1351 1385 1431 1441 2584 2868 2941 2952 3012 3024", "poses_and_their_eV_above_it_on_the_structures_mesh": [["C to 1 Si and 1 Ti; H to 1 Ti; O to 1 Ti", 0.0], ["C to 1 Si; O to 1 Ti", 0.05], ["C to 1 Si; O to 1 Ti", 0.09], ["C to 1 Si; O to 1 Ti", 0.12]], "structure_Å": "C1 0.00 0.00 1.59; H2 0.87 -0.49 2.07; H3 -0.75 -0.85 1.47; C4 -0.68 1.01 2.53; H5 0.08 1.72 2.90; C6 -1.38 0.34 3.71; H7 -1.86 1.09 4.34; H8 -0.65 -0.22 4.32; H9 -2.14 -0.36 3.35; O10 -1.63 1.75 1.78; Ti(s) -1.06 -0.94 -0.61; Si(s) 0.57 0.92 -0.04; Ti(s) -2.05 2.11 0.05"}, "run_times": ["a search for a fragment's poses with the learned potential PET-MAD (82 atoms): 400 s on 16 vCPUs (AMD EPYC).", "relaxations with a learned potential, and not DFT (82 atoms): 35 s on one shared H100.", "rev-vdW-DF2 relaxation of a slab, 6 runs (72 to 82 atoms): 31 to 253 s each on 16 vCPUs (AMD EPYC, Intel Xeon).", "rev-vdW-DF2 single point on a slab, with a search for lower electronic states, 3 runs (72 to 82 atoms): 14 to 508 s each on 16 vCPUs (AMD EPYC, Intel Xeon).", "r²SCAN+rVV10 single point on a slab, with a search for lower electronic states, 2 runs (72 to 82 atoms): 104 to 139 s each on 16 vCPUs (AMD EPYC).", "optB88-vdW single point on a slab, with a search for lower electronic states, 2 runs (72 to 82 atoms): 31 to 60 s each on 16 vCPUs (AMD EPYC, Intel Xeon).", "RPBE single point on a slab, with a search for lower electronic states, 2 runs (72 to 82 atoms): 29 to 40 s each on 16 vCPUs (AMD EPYC, Intel Xeon).", "rev-vdW-DF2 force constants of an adsorbate by finite differences in the DFT code, 2 runs (82 atoms): 336 to 583 s each on 16 vCPUs (AMD EPYC, Intel Xeon)."]}